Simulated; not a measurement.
{"formula": "C16H8F4I2N2O2", "space_group": "P-1", "property": "Bader charges", "method": {"name": "r²SCAN+rVV10, with Bader's analysis of the density", "program": "our DFT code", "known_error": "In our tests on over 100 crystals, our DFT code's and VASP's mean charges of an element differed by 0.01 e in the median, and by about 0.3 e at most, in perchlorates, where our DFT code's match a calculation with all the electrons."}, "notes": ["Sites are numbered by element in the order of the structure's list, and are given only where an element's atoms differ by 0.05 e or more.", "A Bader charge is not an oxidation state: in a salt it's usually smaller, and in an alloy it also counts how the atoms share the space.", "Our own script averages the atoms' charges, and gives any maximum of the density on a bond between two like atoms of a non-metal or metalloid to those atoms.", "The values leave out spin–orbit coupling."], "caution": "The crystal's structure or ground state is in some doubt; see the notes after the results.", "structure": {"cell": {"a": 4.183, "b": 7.942, "c": 13.452, "alpha": 101.51, "beta": 99.46, "gamma": 101.13}, "sites": [["C", "2i", 0.0566, 0.3116, 0.4933], ["C", "2i", 0.0783, 0.2662, 0.6612], ["C", "2i", 0.1951, 0.8734, 0.3749], ["C", "2i", 0.2207, 0.8251, 0.5446], ["C", "2i", 0.2424, 0.8767, 0.9235], ["C", "2i", 0.3245, 0.852, 0.0229], ["C", "2i", 0.3558, 0.9249, 0.48], ["C", "2i", 0.4225, 0.027, 0.9027], ["H", "2i", 0.1805, 0.3891, 0.447], ["H", "2i", 0.2105, 0.3116, 0.7412], ["H", "2i", 0.3257, 0.8524, 0.6268], ["H", "2i", 0.2786, 0.942, 0.3186], ["O", "2i", 0.4679, 0.4858, 0.629], ["N", "2i", 0.2054, 0.3571, 0.5957], ["I", "2i", 0.1186, 0.3085, 0.1936], ["F", "2i", 0.1611, 0.7113, 0.0493], ["F", "2i", 0.3573, 0.0576, 0.8077]], "relaxed_in": "r²SCAN+rVV10", "starting_structure": "a measured one from the Crystallography Open Database"}, "values": {"mean_charges_e": {"C": 0.24, "H": 0.12, "O": -0.64, "N": -0.7, "I": 0.31, "F": -0.68}, "charges_of_unlike_sites_e": {"C1": 0.4, "C2": 0.43, "C3": 0.01, "C4": 0.01, "C5": -0.16, "C6": 0.62, "C7": 0.02, "C8": 0.58, "H1": 0.18, "H2": 0.13, "H3": 0.09, "H4": 0.09}, "mean_basin_volumes_Å3": {"C": 9.6, "H": 5.8, "O": 15.3, "N": 9.2, "I": 42.9, "F": 16.1}}, "ground_state": {"method": "r²SCAN+rVV10", "program": "our DFT code", "energy_above_hull_meV_per_atom": 438, "magnetic_order": "none"}, "notes_on_the_results": {"notes": ["The basins leave out 5% of the cell, where the density is under 0.001 electrons per bohr³.", "The remaining notes are on the crystal's structure and ground state.", "In our tests on crystals of molecules, so narrow a gap in r²SCAN+rVV10 was typically 25 to 40% narrower than HSE06's, which may itself be too narrow."]}, "run_times": {"this_property": ["Our DFT code, r²SCAN+rVV10 single point with Bader charges (34 atoms, 112 k-points): 51 s on 16 vCPUs (Intel Xeon)."]}}